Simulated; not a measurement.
{"formula": "AgNiTe4", "space_group": "P2/m", "property": "orbital make-up of the electronic states", "method": {"name": "r²SCAN+rVV10, with Löwdin's projections of the states", "program": "our DFT code", "known_error": "In our tests on 61 crystals, our DFT code and VASP agreed within 0.05 eV on a centre and 1 point on a share nine times in ten, but another choice of orbitals often changes a share by 10 to 60% of itself, and typically moves a centre by 0.1 eV, or by 0.3 for an early metal's d and 0.7 for a metal's p."}, "notes": ["Our DFT code projects the states on free atoms' orbitals, made orthogonal by Löwdin's method, and our own script averages over energy, so counts and shares are approximate.", "A shell's centre is the mean energy of the middle 80% of its filled states, over all its element's atoms, and its marks are the means around their 10% and 90% points. Its count includes its share of the bonds, so a formally empty shell has one too.", "Energies are from the Fermi level, and states are counted down to −12 eV, or −17 for Te 5s and Te 5p. A shell may have gaps between its marks, so its centre is a mean and needn't be a level. Weight in a distant band can pull a mark far out, and the centre too.", "Densities of states are of both spins, and are converged to about 5%, except beside narrow peaks and in dips. Those at the Fermi level are averaged over about 0.1 eV, so beside a steep edge they take in its tail.", "The rest of the states lies in shells that aren't named, such as most elements' outer s, or in no orbital, as between the atoms. Most metals' empty p shells aren't projected on, so their neighbours' counts and shares take in part of that weight.", "These states are calculated without spin–orbit coupling, which would split Te 5p."], "structure": {"cell": {"a": 5.104, "b": 3.983, "c": 7.264, "beta": 91.77}, "sites": [["Ag", "1a", 0, 0, 0], ["Ni", "1f", 0, 0.5, 0.5], ["Te", "2m", 0.2716, 0, 0.3687], ["Te", "2n", 0.2645, 0.5, 0.807]], "relaxed_in": "r²SCAN+rVV10", "starting_structure": "a calculated one from the Alexandria database"}, "values": {"filled_shells": {"Ag 4d": {"electrons_per_atom": 9.8, "centre_eV": -4.99, "lower_mark_eV": -5.8, "upper_mark_eV": -3.7}, "Ni 3d": {"electrons_per_atom": 8.8, "centre_eV": -2.42, "lower_mark_eV": -3.8, "upper_mark_eV": -1.3}, "Te 5s": {"electrons_per_atom": 1.9, "centre_eV": -11.62, "lower_mark_eV": -13.2, "upper_mark_eV": -7.1}, "Te 5p": {"electrons_per_atom": 4.2, "centre_eV": -3.39, "lower_mark_eV": -6.2, "upper_mark_eV": -0.8}}, "states_at_the_fermi_level_per_eV_per_atom": 0.49, "mean_states_per_eV_per_atom_in_ranges_from_the_fermi_level": {"−1.5 to 0 eV": 0.53, "−0.3 to 0 eV": 0.54, "0 to 0.3 eV": 0.49, "0 to 1.5 eV": 0.57}, "shares_at_the_fermi_level_percent": {"Te 5p": 71, "Ni 3d": 16, "Ag 4d": 5, "Te 5s": 3, "the rest": 6}, "states_at_the_fermi_level_per_eV_per_atom_of_its_element": {"Ag 4d": 0.14, "Ni 3d": 0.47, "Te 5s": 0.021, "Te 5p": 0.52}}, "ground_state": {"method": "r²SCAN+rVV10", "program": "our DFT code", "energy_above_hull_meV_per_atom": 45, "magnetic_order": "none"}, "notes_on_the_results": {"notes": ["Within 1.5 eV of the Fermi level the density of states, per eV and atom and averaged over about 0.1 eV, is highest (0.81) at the lower end of that range. Within 1.5 eV of the Fermi level it is lowest (0.41) at −0.40 eV."]}, "run_times": {"this_property": ["Our DFT code, r²SCAN+rVV10 single point with density of states (6 atoms, 315 k-points, 1,989-point k-mesh for the density of states): 24 s on 16 vCPUs (AMD EPYC)."]}}